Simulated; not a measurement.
{"formula": "WSb2O6", "space_group": "P-1", "property": "doping limits", "method": {"name": "r²SCAN supercells of the charged native defects, at one k-point, corrected for their size, and set against HSE06's band edges", "program": "VASP 6.6.1, with our DFT code for the band edges and the permittivity, and pydefect 0.10.1 for the correction", "known_error": "Where two crystals' limits differed by 0.75 eV or more, the one with the lower value had reached the higher measured carrier density in 26 of 26 p-type pairs, mostly against three oxides, and 36 of 47 n-type ones, and in wide gaps the limits can be too hopeful by 0.7 eV or more."}, "notes": ["The limits are from vacancies of W, Sb and O; interstitial W, Sb and O; the antisites O on Sb, O on W, Sb on O, W on O, W on Sb and Sb on W. Of the sites of Sb and O, only three each were calculated. Net charges are in brackets, with any spin. With its electrons paired, each is taken at its usual charges, or, if it has none, at growing charges of both signs, up to one that is too great for it, and beyond 4 only as far as its ions' full charges lead. Unpaired electrons are tried where one of those states has a level for them. A listed state needn't be the defect's stable one anywhere in the gap, and at a high charge may include carriers that the host traps beside it. The supercell has 72 atoms, and its images lie 10.0 Å apart. There, at one mean-value k-point, away from Γ, VASP relaxed 147 defect structures with PBEsol, and then, with r²SCAN, each defect's best at each charge that it held. A relaxation stops, often at its first step in the second functional, once it is predicted to gain under 4 meV more in the first or 8 meV in the second, and that gain is counted. One that runs out of steps may have up to 50 meV left. The size correction (after Kumagai and Oba) uses a static permittivity of 19 to 76 by axis.", "A limit is the Fermi level at which the first of these native defects costs nothing, and says nothing of whether a dopant dissolves or is shallow.", "The remaining notes are on the crystal's structure and ground state.", "The gap in r²SCAN is typically 20 to 30% too narrow, by our tests."], "structure": {"cell": {"a": 7.471, "b": 7.501, "c": 10.252, "alpha": 70.81, "beta": 71.17, "gamma": 83.31}, "sites": [["W", "2i", 0.2277, 0.2714, 0.0107], ["W", "2i", 0.2681, 0.7734, -0.0002], ["Sb", "2i", 0.0683, 0.1255, 0.671], ["Sb", "2i", 0.1279, 0.5683, 0.6682], ["Sb", "2i", 0.3787, 0.9235, 0.3335], ["Sb", "2i", 0.425, 0.374, 0.3319], ["O", "2i", 0.0246, 0.7439, 0.9432], ["O", "2i", 0.0895, 0.7337, 0.1866], ["O", "2i", 0.1241, 0.8023, 0.434], ["O", "2i", 0.1942, 0.3774, 0.5635], ["O", "2i", 0.2424, 0.0895, 0.1852], ["O", "2i", 0.2504, 0.4747, 0.0599], ["O", "2i", 0.2453, 0.0253, 0.9435], ["O", "2i", 0.2659, 0.4031, 0.813], ["O", "2i", 0.3079, 0.1173, 0.4354], ["O", "2i", 0.3833, 0.69, 0.5626], ["O", "2i", 0.4011, 0.7576, 0.8147], ["O", "2i", 0.4749, 0.7541, 0.0577]], "relaxed_in": "r²SCAN", "starting_structure": "a calculated one from the Materials Cloud three-dimensional crystals database, as copied in the data set Massive Atomic Diversity"}, "values": {"host_band_gap_eV": 2.44, "p_type_limit_above_valence_band_eV": 0.98, "n_type_limit_below_conduction_band_eV": -0.3, "growth_for_these_limits": "the best for each doping"}, "ground_state": {"method": "r²SCAN", "program": "our DFT code", "energy_above_hull_meV_per_atom": 0, "magnetic_order": "none"}, "notes_on_the_results": {"notes": ["Aligned by the mean electrostatic potential, HSE06's valence-band top lies 0.42 eV below r²SCAN's, and its conduction-band bottom 0.30 eV above r²SCAN's, whose gap is 1.72 eV with the supercell's settings. These values leave out spin–orbit coupling, which narrows the ground state's gap by 0.02 eV. HSE06 can make a gap this wide too narrow, and both limits too hopeful. In our tests the limits were up to 0.7 eV too hopeful in main-group oxides and nitrides, and the gaps fell shortest in salts, while those of titanates and a tantalate were about right. The chemical potentials are bounded by the crystal's competing phases, calculated in our DFT code with r²SCAN at 0 K, and by O₂ at 1000 K and 1 bar, with free energies from CODATA and the NIST-JANAF tables. Any lower form of its own formula is ignored.", "p-type limit: 0.98 eV, counted from the valence-band top into the gap. With the Fermi level there, Sb on O (5+) costs nothing. This is in the growth that favours p-type doping most, with chemical potentials, counted from the elements at 0 K, of −3.98 eV for W, −0.98 eV for Sb and −1.76 eV for O, in equilibrium with solid WO₃ from the Materials Project and solid SbO₂ from the Materials Project.", "In that growth, with the Fermi level at the valence-band top, the formation energies, in the order in which the donors would pin it, are −4.90 eV for Sb on O (5+), −1.93 eV for the O vacancy (2+), −4.41 eV for interstitial Sb (5+), −3.26 eV for interstitial Sb (4+, spin 1/2), −2.40 eV for interstitial Sb (3+), −3.07 eV for Sb on O (4+, spin 1/2), −2.29 eV for W on Sb (3+), −4.31 eV for interstitial W (6+), −5.57 eV for W on O (8+), −2.03 eV for W on O (6+), −0.69 eV for Sb on O (3+), −0.10 eV for W on O (4+), 3.16 eV for W on O (3+, spin 1/2), 4.96 eV for O on Sb (3+), 4.90 eV for W on O (2+), 5.16 eV for O on Sb (2+, spin 1/2), 3.02 eV for Sb on O (+) and 6.09 eV for O on Sb (+). For a lower form of O on Sb (3+), O on W (2+) and O on W (4+) there is only a rough estimate from PBEsol, by which each would pin the Fermi level later. Sb on O (5+) has 3 O at 2.02 to 2.19 Å, where O had 2 Sb at 2.00 Å (of which 2 Sb are now 3.29 to 3.32 Å away), and lies 2.1 Å off the site, and one Sb atom has moved 1.3 Å away from the defect's site.", "n-type limit: −0.30 eV, counted from the conduction-band bottom into the gap, and so inside the band. Only with the Fermi level there would Sb on W (−) cost nothing. In a gap this wide, the error in that edge leaves it open whether n-type doping is hindered. This is in the growth that favours n-type doping most, with chemical potentials, counted from the elements at 0 K, of −2.04 eV for W, 0.00 eV for Sb and −2.41 eV for O, in equilibrium with elemental Sb and solid W₉O₂₆ (structure by analogy). The limit depends on how stable solid W₉O₂₆ really is, for which only a predicted structure was used.", "In that growth, with the Fermi level at the conduction-band bottom, the formation energies, in the order in which the acceptors would pin it, are 0.30 eV for Sb on W (−), 2.21 eV for the W vacancy (6−), 1.14 eV for the Sb vacancy (3−), 3.38 eV for the W vacancy (5−, spin 1/2), 5.83 eV for O on W (6−), 2.01 eV for interstitial O (2−), 6.90 eV for O on W (5−, spin 1/2), 2.80 eV for the Sb vacancy (2−, spin 1/2), 5.06 eV for O on Sb (3−), 7.84 eV for O on W (4−), 8.25 eV for W on O (4−), 2.70 eV for interstitial O (−, spin 1/2), 8.77 eV for O on W (3−, spin 1/2), 6.10 eV for O on Sb (2−, spin 1/2), 7.90 eV for W on O (2−), 9.91 eV for O on W (2−), 7.65 eV for O on Sb (−) and 11.27 eV for O on W (−, spin 1/2). Where a defect costs more at a greater charge, by these energies it never takes that charge with the Fermi level in the gap. Sb on W (−) has 6 O at 1.96 to 2.06 Å, where W had 6 O at 1.79 to 2.14 Å.", "Sb on O (2+), W on O (5+), W on O (7+), O on Sb (5−), O on Sb (4−), O on W (8−), O on W (7−), Sb on O (−), Sb on W (3−), Sb on W (2−), W on O (−) and W on O (3−) are left out, since each doesn't hold that charge here, and gives electrons to the conduction band or to distant atoms. Whether a defect holds a charge was tested only in PBEsol or r²SCAN, so a state that is left out might be held with the Fermi level between r²SCAN's band edge and HSE06's. The n-type limit lies beyond r²SCAN's own band edge, so such a state could pin the Fermi level sooner. A hole or an electron in a wide orbital that is made of a band's own states is taken to move with that band's edge from r²SCAN to HSE06. The formation energies above include that change, which is 0.60 eV for Sb on O (3+), 1.21 eV for W on O (2−) and 0.60 eV for W on O (4−)."]}, "run_times": {"this_property": ["Our DFT code, r²SCAN single point (36 atoms, 18 k-points): 23 s on 4 vCPUs (Intel Xeon 6975P-C).", "Our DFT code, HSE06 single point (36 atoms, 18 k-points): 93 s on 32 vCPUs (AMD EPYC).", "Our DFT code, r²SCAN single point with band energies (36 atoms, 45 k-points, bands at 4 k-points): 56 s on 4 vCPUs (Intel Xeon 6975P-C).", "Our DFT code, r²SCAN DFPT Γ-point phonons, permittivity and Born charges with their ground state (36 atoms, 40 k-points, further k-points of its own for the field's response): 6.6 min on 16 vCPUs (AMD EPYC).", "Our DFT code, r²SCAN DFPT Γ-point phonons with their ground state (36 atoms, 140 k-points): 23 min on 16 vCPUs (AMD EPYC).", "pydefect, finite-size charge corrections, 184 runs: 2 to 4 s each on 4 vCPUs, summing to 8.9 min.", "Its runs, timed or not, include those on the perfect crystal, and any on an element, but not those behind its hull of competing phases."]}}